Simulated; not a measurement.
{"formula": "BaCdGaF7", "space_group": "C2/c", "property": "refractive index and optical absorption", "method": {"name": "r²SCAN by independent particles, moved to HSE06's gap, without excitons, local fields, phonons or spin–orbit coupling", "program": "dft", "known_error": "In our tests on 54 crystals with direct gaps over 1.2 eV, it missed the refractive index measured below the gap by 3% on average, while Abbe numbers were about a quarter too high, and absorption near the edge was often only half the measured."}, "notes": ["The onsets rest on HSE06's gap, which is too narrow in such halides, and leave out excitons, which lower a real edge and so take back part of that error. In our tests on five, that gap lay from 1.5 eV under the measured edge of absorption to 0.3 above it.", "The remaining notes are on the crystal's structure and ground state.", "The gap of a halide in r²SCAN is typically 25 to 35% too narrow, by our tests."], "values": {"refractive_index_at_long_wavelengths": 1.52, "electronic_permittivity": 2.32, "refractive_index_at_589_nm": 1.53, "birefringence_at_long_wavelengths": 0.001, "birefringence_at_589_nm": 0.001, "abbe_number": 89, "onset_of_direct_absorption_at_1_per_μm_eV": 7.39, "onset_above_band_gap_eV": 0.53, "onset_of_direct_absorption_at_10_per_μm_eV": 8.06, "direct_absorption_at_589_nm_per_μm": 0, "efficiency_of_an_ideal_solar_cell_0.5_μm_thick_by_direct_absorption_percent": 0.0}, "structure": {"cell": {"a": 13.893, "b": 5.349, "c": 14.967, "beta": 91.69}, "sites": [["Ba", "8f", 0.1915, 0.464, 0.1241], ["Cd", "4a", 0, 0, 0], ["Cd", "4e", 0, 0.955, 0.25], ["Ga", "8f", 0.1224, 0.4879, 0.875], ["F", "8f", 0.0043, 0.3845, 0.6526], ["F", "8f", 0.0611, 0.1058, 0.1287], ["F", "8f", 0.089, 0.342, 0.4802], ["F", "8f", 0.1223, 0.2332, 0.2995], ["F", "8f", 0.1364, 0.196, 0.9507], ["F", "8f", 0.1607, 0.2785, 0.7777], ["F", "8f", 0.248, 0.0503, 0.595]], "relaxed_in": "r²SCAN", "starting_structure": "a measured one from the Crystallography Open Database"}, "ground_state": {"method": "r²SCAN", "program": "dft", "energy_above_hull_meV_per_atom": 1, "magnetic_order": "none"}, "notes_on_the_results": {"notes": ["Every transition is moved up by 1.40 eV, which makes the least direct gap 6.85 eV, as in HSE06. That is also its band gap.", "The transition across r²SCAN's least direct gap, at Γ, is forbidden or nearly so: its Kane energy 2|p|²/m is under 0.01 eV. The first transition at that point whose mean Kane energy is 1 eV or more lies 0.97 eV higher.", "Direct absorption that is under 1 per μm, but can still matter in a thick piece, begins at the least direct gap of 6.85 eV.", "Some polarisation reaches 1 per μm at 7.35 eV, and at 7.53 eV all of them do, a spread of 0.18 eV. The first polarisation lies along b and the last at 21° from c, 90° apart.", "Up to 14 eV, the mean ε₂, smoothed by 0.1 eV, has a peak of 2.1 at 12.8 eV."]}, "run_times": {"this_property": ["HSE06 single point with band energies (40 atoms, 12 k-points, bands at 3 k-points): 46 s on 16 vCPUs (AMD EPYC).", "r²SCAN single point with independent-particle optics (40 atoms, 40 k-points, 20-point k-mesh for the optics, 323 bands, k·p interpolation between the k-points): 78 s on 16 vCPUs (AMD EPYC).", "r²SCAN single point with independent-particle optics (40 atoms, 40 k-points, 1 k-point for the optics, 95 empty bands): 28 s on 16 vCPUs (AMD EPYC).", "Together these used 41 vCPU-minutes."]}}